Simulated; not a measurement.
{"formula": "Na3InV2O8", "space_group": "C2/m", "property": "refractive index and optical absorption", "method": {"name": "r²SCAN by independent particles, moved to HSE06's gap, without excitons, local fields, phonons or spin–orbit coupling", "program": "dft", "known_error": "In our tests on 54 crystals with direct gaps over 1.2 eV, it missed the refractive index measured below the gap by 3% on average, while Abbe numbers were about a quarter too high, and absorption near the edge was often only half the measured."}, "notes": ["The onsets share the error of HSE06's gap. In our tests on 35 oxides of early transition metals to which it gave over 4 eV, HSE06's gap was always wider than the measured one, mostly an edge of absorption, by 1.0 eV on average.", "Coordinates of k are in the reciprocal axes of the conventional cell.", "The remaining notes are on the crystal's structure and ground state.", "In a chromate or an alkali metal's vanadate, the gap in r²SCAN can be too wide, as four were by 15 to 23% in our tests."], "structure": {"cell": {"a": 9.058, "b": 5.784, "c": 7.067, "beta": 90.81}, "sites": [["Na", "2a", 0, 0, 0], ["Na", "4i", 0.3149, 0, 0.7691], ["In", "2c", 0, 0, 0.5], ["V", "4i", 0.3515, 0, 0.2731], ["O", "4i", 0.2344, 0, 0.4599], ["O", "4i", 0.2515, 0, 0.0755], ["O", "8j", 0.0352, 0.2558, 0.7218]], "relaxed_in": "r²SCAN", "starting_structure": "a calculated one, made by putting other elements into a structure from the Materials Project or the Crystallography Open Database and relaxing it with the learned potential PET-OMat"}, "values": {"refractive_index_at_long_wavelengths": 1.87, "electronic_permittivity": 3.49, "refractive_index_at_589_nm": 1.91, "refractive_index_at_589_nm_by_polarisation": {"along b": 1.89, "at 41° from c": 1.9, "at 42° from a": 1.94}, "birefringence_at_long_wavelengths": 0.053, "birefringence_at_589_nm": 0.056, "abbe_number": 29, "onset_of_direct_absorption_at_1_per_μm_eV": 5.08, "onset_above_band_gap_eV": 0.19, "onset_of_direct_absorption_at_10_per_μm_eV": 5.31, "direct_absorption_at_589_nm_per_μm": 0, "efficiency_of_an_ideal_solar_cell_0.5_μm_thick_by_direct_absorption_percent": 0.0}, "ground_state": {"method": "r²SCAN", "program": "dft", "energy_above_hull_meV_per_atom": 0, "magnetic_order": "none"}, "notes_on_the_results": {"notes": ["Every transition is moved up by 1.19 eV, which makes the least direct gap 5.08 eV, as in HSE06. The band gap in HSE06 is 4.89 eV, and without phonons nothing is absorbed between the two.", "The transition across r²SCAN's least direct gap, at a point near k = (1, 0.16, 0), is weak: its Kane energy 2|p|²/m is 0.42 eV, as a mean over polarisations. The first transition at that point whose mean Kane energy is 1 eV or more lies 1.21 eV higher.", "Some polarisation reaches 1 per μm at 5.08 eV, and at 5.32 eV all of them do, a spread of 0.24 eV. The first polarisation lies at 31° from a and the last at 26° from c, 86° apart.", "Up to 12 eV, the mean ε₂, smoothed by 0.1 eV, has peaks of 4.3 at 5.8 eV, 5.4 at 7.6 eV and 6.1 at 8.9 eV."]}, "run_times": {"this_property": ["HSE06 single point with band energies (14 atoms, 36 k-points, bands at 7 k-points): 14 s on 16 vCPUs (Intel Xeon 6975P-C).", "r²SCAN single point with independent-particle optics (14 atoms, 84 k-points, 42-point k-mesh for the optics, 108 bands, k·p interpolation between the k-points): 64 s on 4 vCPUs (AMD EPYC).", "r²SCAN single point with independent-particle optics (14 atoms, 84 k-points, 1 k-point for the optics, 35 empty bands): 18 s on 4 vCPUs (Intel Xeon).", "Together these used 9.2 vCPU-minutes."]}}